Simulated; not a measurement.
{"formula": "MgHg2CdTe4", "space_group": "I-42m", "property": "point defect", "of": {"defect": "Li on Mg's site"}, "method": {"name": "DD-RSH-CAM supercell at one k-point, with the atoms held where r²SCAN+rVV10 left them after a search in PBEsol, and corrected for its size", "program": "VASP 6.6.1, with our DFT code for the band gap and the permittivities, and pydefect 0.10.1 for the correction", "known_error": "Four deep acceptors' levels were 0.4 to 1.2 eV deeper than measured."}, "notes": ["Charges from +1 to −1 were calculated, in a supercell of 48 atoms whose images lie 12.2 Å apart. There, at one mean-value k-point, away from Γ, VASP relaxed ten defect structures with PBEsol, and then, with r²SCAN+rVV10, the best at each charge that the defect held. A relaxation stops, often at its first step in the second functional, once it is predicted to gain under 4 meV more in the first or 8 meV in the second, and that gain is counted. One that runs out of steps may have up to 50 meV left. The size correction (after Kumagai and Oba) uses a static permittivity of 13.0 to 15.5 by axis.", "This Li has no valence electron left to give once the defect's charge is −1, so at +1 the further holes are on the host's atoms. Only the nearest neighbours are listed, so longer bonds may be left out.", "The remaining notes are on the crystal's structure and ground state.", "The ground state's two gaps alone don't show whether spin–orbit coupling has inverted the bands.", "Without spin–orbit coupling, a narrow gap in r²SCAN+rVV10 of a compound of Sb, Te, Hg or Tl can be too wide as well as too narrow.", "With spin–orbit coupling a gap in r²SCAN+rVV10 is usually too narrow, unless the bands are inverted, so it needn't be nearer the real one than the gap without."], "caution": "Some of these results are doubtful; see the notes after them.", "values": {"host_band_gap_eV": 1.42, "stable_charges": [1, -1], "further_charges_may_be_stable": true, "transition_levels": [{"charges": "+1/-1", "above_valence_band_eV": 0.19, "below_conduction_band_eV": 1.23}]}, "structure": {"cell": {"a": 6.513, "c": 12.954}, "sites": [["Mg", "2a", 0, 0, 0], ["Hg", "4d", 0, 0.5, 0.25], ["Cd", "2b", 0, 0, 0.5], ["Te", "8i", 0.2475, 0.2475, 0.1231]], "relaxed_in": "r²SCAN+rVV10", "starting_structure": "a calculated one from the Alexandria database"}, "ground_state": {"method": "r²SCAN+rVV10", "program": "our DFT code", "energy_above_hull_meV_per_atom": 11, "magnetic_order": "none"}, "notes_on_the_results": {"notes": ["VASP then ran DD-RSH-CAM on three of the defect's structures and on the perfect cell, with the atoms held. Those are the states that were stable in r²SCAN or might become so, and the hybrid hasn't tested any other charge. The valence-band top is the perfect cell's highest level, moved by r²SCAN's step from its k-point to the true top, and the gap of 1.4 eV is DD-RSH-CAM's by our DFT code. These values leave out spin–orbit coupling, which narrows the ground state's gap by 0.24 eV. DD-RSH-CAM's share of exact exchange falls from 100% at short range to 11% at long range, which is the inverse of the crystal's electronic permittivity, and is half way between at 0.4 Å.", "As the Fermi level rises through the gap, the defect's charge goes from +1 to −1. (+1/−1) lies 0.19 eV above the valence-band top and 1.23 eV below the conduction-band bottom. It takes more than one electron at once (negative U), and there the charge 0 lies 0.16 eV higher by a hydrogen-like estimate.", "Counting from the valence-band top, the study from r²SCAN+rVV10's energies, in HSE06's gap of 1.1 eV, has (0/−1) shallow, about 0.028 eV from the valence-band top by a hydrogen-like model.", "At a charge of −1, it has 4 Te at 2.69 Å, where Mg had 4 Te at 2.78 Å. At a charge of +1, it has 4 Te at 2.58 to 2.74 Å, where Mg had 4 Te at 2.78 Å, and lies 0.5 Å off the site, and 2 Te atoms have moved 0.8 to 0.9 Å off their sites, and two Te have formed a bond of 2.85 Å.", "In DD-RSH-CAM some of the charge is in a band at a charge of 0, so that state is left out.", "These further numbers aren't settled. A state at a charge of 0 isn't counted, since some of the charge is in a band. If it is counted, then by DD-RSH-CAM's own states, at +1, 0 and −1, (+1/0) lies 0.15 eV above the valence-band top, and (0/−1) lies 0.23 eV above the valence-band top. The energy of so spread a hole depends on the cell. At its one k-point, the perfect crystal's highest filled level lies 0.11 eV below the valence-band top, and the hole gains up to 0.17 eV by exchange with itself.", "A charge of 0 came out stable in r²SCAN, and here its energy is only an estimate, so the level that skips it may be false."]}, "run_times": {"this_property": ["Our DFT code, r²SCAN DFPT permittivity and Born charges with their ground state (8 atoms, 147 k-points, further k-points of its own for the field's response): 44 s on 16 vCPUs (AMD EPYC).", "Our DFT code, RPA@r²SCAN dielectric matrix at one q-point with its ground state (8 atoms, 4 k-points, 1,146 empty bands, 150 eV screening cutoff): 25 s on 16 vCPUs (AMD EPYC).", "Our DFT code, DD-RSH-CAM single point (8 atoms, 75 k-points): 79 s on 16 vCPUs (AMD EPYC).", "Our DFT code, r²SCAN single point, 2 runs (8 atoms): 9 s (32 k-points) and 15 s (147 k-points) on 4 vCPUs (AMD EPYC).", "Our DFT code, r²SCAN single point with band energies, 3 runs (8 atoms, 75 k-points): from 11 s (bands at 3 k-points) to 27 s (bands at 61 k-points) on 4 vCPUs (AMD EPYC), summing to 50 s.", "Our DFT code, HSE06 single point (8 atoms, 75 k-points): 44 s on 16 vCPUs (AMD EPYC).", "Our DFT code, r²SCAN DFPT Γ-point phonons, permittivity and Born charges with their ground state (8 atoms, 147 k-points, further k-points of its own for the field's response): 89 s on 16 vCPUs (AMD EPYC).", "pydefect, finite-size charge corrections, 11 runs: 2 to 3 s each on 4 vCPUs, summing to 29 s.", "Its runs, timed or not, include those on the perfect crystal, and the semilocal search for the defect's structures."]}}